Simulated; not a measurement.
{"formula": "CaIrIn2", "space_group": "Pnma", "property": "relaxed structure and formation energy", "method": {"name": "r²SCAN", "program": "dft", "known_error": "On alloys and other crystals with few anions or none in our tests, it missed measured formation enthalpies by 0.05 eV per atom and volumes by 1.5% on average. Its competing phases and elements may have used one too. Put on one zero, their energies agreed within 0.13 meV per atom in nine of ten, but about one magnetic run in fifty ended in another state."}, "notes": ["A learned potential took the relaxation's first steps, and DFT finished it. No distortion of lower symmetry was looked for, except any that an order of spins or orbitals brings, so the crystal may be unstable against one.", "The values with spin–orbit coupling rest on a further run, with no atom moved. All the others leave it out.", "The hull is built from a list of measured and predicted phases of these elements, in the same method. Most of those were relaxed by a learned potential and then loosely by DFT, which in a few left the potential's cell as it was.", "In our tests the cohesive energies of 22 transition metals missed by 0.4 eV per atom on average, and a compound carries its elements' errors in proportion.", "The states at the Fermi level are averaged over about 0.1 eV.", "A label such as Ca1 counts that element's sites, in the structure's order.", "The formation energy is relative to fcc Ca, fcc Ir and tetragonal In."], "values": {"formation_energy_eV_per_atom": -0.56, "energy_above_hull_meV_per_atom": 0, "cohesive_energy_eV_per_atom": 4.06, "band_gap_eV": 0.0, "states_at_fermi_level_per_eV_per_atom": 0.28, "unenhanced_sommerfeld_coefficient_mJ_per_K2_per_mol_of_atoms": 0.67, "density_g_per_cm3": 8.55, "volume_Å3_per_atom": 22.43, "magnetic_order": "none", "formation_energy_with_spin_orbit_eV_per_atom": -0.552, "band_gap_with_spin_orbit_eV": 0.0, "states_at_fermi_level_with_spin_orbit_per_eV_per_atom": 0.3, "dimensions_of_bonding": 3, "is_polar": false, "nearest_neighbours_Å": {"Ir–In": 2.72, "Ca–Ir": 2.95}, "neighbours": {"Ca1": "3 Ir (1 at 3.05, 1 at 3.08 and 1 at 3.26 Å) and 10 In at 3.29 to 3.58 Å", "Ca2": "3 Ir (1 at 2.95, 1 at 3.10 and 1 at 3.18 Å) and 10 In at 3.31 to 3.50 Å", "Ir1": "6 In (2 at 2.72, 2 at 2.74 and 2 at 2.80 Å) and 3 Ca (1 at 3.08, 1 at 3.10 and 1 at 3.26 Å)", "Ir2": "6 In (2 at 2.75, 2 at 2.76 and 2 at 2.79 Å) and 3 Ca (1 at 2.95, 1 at 3.05 and 1 at 3.18 Å)", "In1": "3 Ir (1 at 2.76, 1 at 2.79 and 1 at 2.80 Å), 4 In at 3.07 to 3.28 Å and 5 Ca at 3.29 to 3.45 Å", "In2": "3 Ir (1 at 2.72, 1 at 2.74 and 1 at 2.75 Å), 4 In (1 at 3.12, 1 at 3.13 and 2 at 3.21 Å) and 5 Ca at 3.35 to 3.58 Å [distorted anticuboctahedron]"}, "lowest_mixture_of_other_formulas": [{"formula": "CaIrIn4", "space_group": "Pmma", "share_of_atoms": 0.5, "formation_energy_eV_per_atom": -0.466, "structure_is_from": "the Materials Project"}, {"formula": "CaIn2", "space_group": "P6_3/mmc", "share_of_atoms": 0.25, "formation_energy_eV_per_atom": -0.594, "structure_is_from": "the Materials Project"}, {"formula": "CaIr2", "space_group": "P6_3/mmc", "share_of_atoms": 0.25, "formation_energy_eV_per_atom": -0.545, "structure_is_by_analogy": true}], "energy_above_that_mixture_meV_per_atom": -43}, "structure": {"cell": {"a": 15.968, "b": 7.838, "c": 5.734}, "sites": [["Ca", "4c", 0.102, 0.25, 0.2481], ["Ca", "4c", 0.3622, 0.25, 0.9595], ["Ir", "4c", 0.1861, 0.25, 0.7306], ["Ir", "4c", 0.4296, 0.25, 0.4806], ["In", "8d", 0.0398, 0.0543, 0.7528], ["In", "8d", 0.212, 0.55, 0.965]], "relaxed_in": "r²SCAN", "before_relaxation": {"source": "a calculated one from the Materials Project", "space_group": "Pnma", "cell": {"a": 15.975, "b": 7.848, "c": 5.748}, "sites": [["Ca", "4c", 0.1024, 0.25, 0.2484], ["Ca", "4c", 0.362, 0.25, 0.9609], ["Ir", "4c", 0.1857, 0.25, 0.7327], ["Ir", "4c", 0.4297, 0.25, 0.4807], ["In", "8d", 0.0396, 0.054, 0.7531], ["In", "8d", 0.2121, 0.5503, 0.9671]]}}, "notes_on_the_results": {"notes": ["Another structure of this formula, one built by analogy with a form of SrIrIn₂, in space group Cmcm, lies 5 meV per atom above the crystal, which counts as a tie, and has nearly the same volume.", "The relaxed crystal is itself among the listed phases, one from the Materials Project, and the Materials Project or the COD lists a sample in its space group.", "No moments survive from a start with parallel spins."]}, "run_times": {"relaxation_and_ground_state": ["The learned potential PET-MAD, first guess at the structure, which DFT may not use (32 atoms): 14 s on 4 vCPUs (AMD EPYC).", "r²SCAN single point (32 atoms, 12 k-points, spin-polarised): 51 s on 4 vCPUs (AMD EPYC).", "r²SCAN single point, 3 runs (32 atoms): from 18 s (48 k-points, light settings) to 35 s (140 k-points) on 16 vCPUs (AMD EPYC), summing to 86 s.", "r²SCAN relaxation (32 atoms, 60 k-points, 5 steps): 46 s on 16 vCPUs (AMD EPYC).", "r²SCAN single point with band energies (32 atoms, 64 k-points, bands at 84 k-points): 73 s on 16 vCPUs (AMD EPYC).", "r²SCAN single point with density of states (32 atoms, 30 k-points, 240-point k-mesh for the density of states): 43 s on 16 vCPUs (AMD EPYC).", "r²SCAN+SOC single point with density of states (32 atoms, 30 k-points, 240-point k-mesh for the density of states): 3.0 min on 16 vCPUs (AMD EPYC).", "Together these used 2.0 vCPU-hours."]}}